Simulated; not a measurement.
{"formula": "ZrMnPt6", "space_group": "P4/mmm", "property": "relaxed structure and formation energy", "method": {"name": "r²SCAN", "program": "our DFT code", "known_error": "On magnetic metals in our tests, it missed measured formation enthalpies by 0.08 eV per atom and volumes by 2% on average. Its competing phases and elements may have used one too. Put on one zero, their energies agreed within 0.13 meV per atom in nine of ten, but about one magnetic run in fifty ended in another state."}, "notes": ["A learned potential took the relaxation's first steps, and DFT finished it. No distortion of lower symmetry was looked for, except any that an order of spins or orbitals brings, so the crystal may be unstable against one.", "The values with spin–orbit coupling rest on a further run, with no atom moved and the spins started along c. All the others leave it out. In our tests on six compounds, our DFT code and VASP differed by 0.01 eV per atom on average in the coupling's effect on the formation energy.", "The hull is built from a list of measured and predicted phases of these elements, in the same method. Most of those were relaxed by a learned potential and then loosely by DFT, which in a few left the potential's cell as it was.", "In our tests the cohesive energies of 22 transition metals missed by 0.4 eV per atom on average, and a compound carries its elements' errors in proportion.", "The states at the Fermi level are averaged over about 0.1 eV.", "A label such as Pt1 counts that element's sites, in the structure's order.", "The formation energy is relative to ω-Zr (lower in r²SCAN than its usual form), antiferromagnetic δ-Mn (lower in r²SCAN than its usual form) and fcc Pt.", "Our list of phases has no other structure of this formula, so none was compared.", "r²SCAN can give a metal moments that are too large, or that the real one lacks, and can choose the wrong order."], "values": {"formation_energy_eV_per_atom": -0.826, "energy_above_hull_meV_per_atom": 0, "cohesive_energy_eV_per_atom": 6.2, "band_gap_eV": 0.0, "states_at_fermi_level_per_eV_per_atom": 0.68, "unenhanced_sommerfeld_coefficient_mJ_per_K2_per_mol_of_atoms": 1.61, "density_g_per_cm3": 17.47, "volume_Å3_per_atom": 15.64, "magnetic_order": "ferromagnetic", "kind_of_order_is_decided_in_this_method": true, "net_moment_μB_per_formula_unit": 4.96, "formation_energy_with_spin_orbit_eV_per_atom": -0.797, "band_gap_with_spin_orbit_eV": 0.0, "states_at_fermi_level_with_spin_orbit_per_eV_per_atom": 0.69, "dimensions_of_bonding": 3, "is_polar": false, "nearest_neighbours_Å": {"Mn–Pt": 2.78, "Pt–Pt": 2.78, "Zr–Pt": 2.81}, "neighbours": {"Zr": "12 Pt (4 at 2.81 and 8 at 2.83 Å) [cuboctahedron]", "Mn": "12 Pt (8 at 2.78 and 4 at 2.81 Å) [cuboctahedron]", "Pt1": "4 Zr at 2.81 Å and 8 Pt at 2.83 Å [cuboctahedron]", "Pt2": "8 Pt at 2.78 Å and 4 Mn at 2.81 Å [cuboctahedron]", "Pt3": "2 Mn at 2.78 Å, 8 Pt (2 at 2.78, 4 at 2.81 and 2 at 2.83 Å) and 2 Zr at 2.83 Å [cuboctahedron]"}, "shortest_distances_of_other_pairs_Å": {"Zr–Mn": 3.95, "Zr–Zr": 3.98, "Mn–Mn": 3.98}, "lowest_mixture_of_other_formulas": [{"formula": "Zr2MnPt9", "space_group": "P4/mmm", "share_of_atoms": 0.75, "formation_energy_eV_per_atom": -0.923, "structure_is_from": "Alexandria"}, {"formula": "MnPt3", "space_group": "Pm-3m", "share_of_atoms": 0.25, "formation_energy_eV_per_atom": -0.515, "structure_is_from": "the Materials Project"}], "energy_above_that_mixture_meV_per_atom": -5}, "structure": {"cell": {"a": 3.977, "c": 7.909}, "sites": [["Zr", "1a", 0, 0, 0], ["Mn", "1b", 0, 0, 0.5], ["Pt", "1c", 0.5, 0.5, 0], ["Pt", "1d", 0.5, 0.5, 0.5], ["Pt", "4i", 0, 0.5, 0.2539]], "relaxed_in": "r²SCAN", "before_relaxation": {"source": "a calculated one from the Alexandria database", "space_group": "P4/mmm", "cell": {"a": 4.005, "c": 7.961}, "sites": [["Zr", "1a", 0, 0, 0], ["Mn", "1b", 0, 0, 0.5], ["Pt", "1c", 0.5, 0.5, 0], ["Pt", "1d", 0.5, 0.5, 0.5], ["Pt", "4i", 0, 0.5, 0.2549]]}}, "notes_on_the_results": {"notes": ["The relaxed crystal is itself among the listed phases, one from Alexandria."]}, "run_times": {"relaxation_and_ground_state": ["The learned potential PET-OMat, first guess at the structure, which DFT may not use (8 atoms): 8 s on 4 vCPUs (AMD EPYC).", "Our DFT code, r²SCAN single point, 14 runs (spin-polarised): from 7 s (8 atoms, 64 k-points) to 2.1 min (16 atoms, 250 k-points, light settings) on 4 vCPUs, summing to 9.2 min.", "Our DFT code, r²SCAN relaxation (8 atoms, 294 k-points, spin-polarised, 4 steps): 22 s on 4 vCPUs (Intel Xeon Gold 6455B).", "Our DFT code, r²SCAN single point with band energies (8 atoms, 784 k-points, bands at 178 k-points, spin-polarised): 36 s on 16 vCPUs (AMD EPYC).", "Our DFT code, r²SCAN single point with density of states (8 atoms, 144 k-points, 1,152-point k-mesh for the density of states, spin-polarised): 17 s on 4 vCPUs (Intel Xeon 6975P-C).", "Our DFT code, r²SCAN+SOC single point with density of states (8 atoms, 144 k-points, 1,152-point k-mesh for the density of states): 6.7 min on 4 vCPUs (Intel Xeon 6975P-C).", "Together these used 76 vCPU-minutes."]}}